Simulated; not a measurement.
{"series": "The Zr vacancy on ZrSi2 (C49)", "what_changes": "the face", "about": "These values are gathered from the members' own records, and the series may have further members that aren't given here. A pair of members is compared in the methods that have both. The methods disagree on it if two put it in opposite orders, each by more than any stated margin, and it's otherwise too close to tell if one is within that margin. Signs are counted likewise. A percentage is null where the mean size is within the margin. Agreement between methods doesn't show that they're right.", "quantities": [{"quantity": "its migration barrier in the easiest direction, in eV", "methods_and_checks": ["Plane-wave DFT, on the structures of each member's meta-GGA, which began from a learned potential's search. PBEsol and RPBE are single points. A migration barrier is the highest saddle of the lowest route found on which the defect advances without end, over the lowest form that has the same atoms, which needn't lie on that route. The faces are bare and relaxed, and are ideal cuts unless a note says otherwise. A plane's energy here is the mean of an ideal cut's two sides, so a single face of another plane can be lower. This method missed its lab check. The main method differed from 11 measured barriers of a metal's own adatom, on faces of Al, Cu, Ir, Rh and W, by 22% on average (9 too high), and gave no value for 1 more. Our limit for passing is 20%. Vacancies, formation energies and compounds' faces are unchecked."], "members": [{"member": "(001)", "note": "Its cell has 126 sites. In r²SCAN the Zr vacancy on (001) rests at 0 K as Si vacancy and Si on Zr's site, which is 0.56 eV lower, and its barrier counts from there. From the route's own lowest form its barrier is 1.88 eV in r²SCAN. The potential's search left paths untried or unsettled that might be lower. On the potential it also had a lower form that was too wide, deep or tangled to be followed. In r²SCAN the Si adatom on (001) forms for under 0.15 eV, so in equilibrium this face wouldn't stay as it was cut.", "r²SCAN": 2.05, "PBEsol": 1.93, "RPBE": 1.81}, {"member": "(021)", "note": "Its cell has 162 sites. In r²SCAN the Zr vacancy on (021) rests at 0 K as Si vacancy and Si on Zr's site, which is 0.58 eV lower, and its barrier counts from there. From the route's own lowest form its barrier is 2.36 eV in r²SCAN. The potential's search left paths untried or unsettled that might be lower. On the potential it also had a lower form that was too wide, deep or tangled to be followed. Its lowest form, or one on its route, disturbs atoms half a cell apart, and so feels its own image. A larger cell could change its energies by more than in our tests. From r²SCAN with 90 sites to r²SCAN with the 162 that are used, its effective formation energy goes from 0.77 to 0.55 eV and its barrier along [100] goes from 2.78 to 3.01 eV. That may come from the cell, or from a form or route that one search missed. We chose this cut among ideal ones. In r²SCAN the Si adatom on (021) forms for under 0.15 eV, so in equilibrium this face wouldn't stay as it was cut.", "r²SCAN": 3.01, "PBEsol": 2.82, "RPBE": 2.69}, {"member": "(130)", "note": "Its cell has 76 sites. In r²SCAN the Zr vacancy on (130) rests at 0 K as Si vacancy, Zr vacancy and Si adatom, which is 0.09 eV lower, and its barrier counts from there. From the route's own lowest form its barrier is 2.53 eV in r²SCAN. On the potential it also had a lower form that was too wide, deep or tangled to be followed. In r²SCAN the Si adatom on (130) forms for under 0.15 eV, so in equilibrium this face wouldn't stay as it was cut. In r²SCAN the Si vacancy on (130) forms for under 0.15 eV, so in equilibrium this face wouldn't stay as it was cut."}, {"member": "(130), reconstructed in a doubled cell", "note": "Its cell has 114 sites. Its face's top atoms have shifted, to a form that DFT puts under the ideal cut. In r²SCAN the Si adatom on (130) forms for under 0.15 eV, so in equilibrium this face wouldn't stay in this form.", "r²SCAN": 3.21, "PBEsol": 3.16, "RPBE": 3.0}]}, {"quantity": "its activation energy in the easiest direction, with its effective formation from the bulk at the exact composition, in eV", "methods_and_checks": ["Plane-wave DFT, on the structures of each member's meta-GGA, which began from a learned potential's search. PBEsol and RPBE are single points. A migration barrier is the highest saddle of the lowest route found on which the defect advances without end, over the lowest form that has the same atoms, which needn't lie on that route. The faces are bare and relaxed, and are ideal cuts unless a note says otherwise. A plane's energy here is the mean of an ideal cut's two sides, so a single face of another plane can be lower. This method missed its lab check. The main method differed from 11 measured barriers of a metal's own adatom, on faces of Al, Cu, Ir, Rh and W, by 22% on average (9 too high), and gave no value for 1 more. Our limit for passing is 20%. Vacancies, formation energies and compounds' faces are unchecked."], "members": [{"member": "(001)", "note": "Its cell has 126 sites. In r²SCAN the Zr vacancy on (001) rests at 0 K as Si vacancy and Si on Zr's site, which is 0.56 eV lower, and its barrier counts from there. From the route's own lowest form its barrier is 1.88 eV in r²SCAN. The potential's search left paths untried or unsettled that might be lower. On the potential it also had a lower form that was too wide, deep or tangled to be followed. In r²SCAN the Si adatom on (001) forms for under 0.15 eV, so in equilibrium this face wouldn't stay as it was cut.", "r²SCAN": 2.31, "PBEsol": 2.58, "RPBE": 2.18}, {"member": "(021)", "note": "Its cell has 162 sites. In r²SCAN the Zr vacancy on (021) rests at 0 K as Si vacancy and Si on Zr's site, which is 0.58 eV lower, and its barrier counts from there. From the route's own lowest form its barrier is 2.36 eV in r²SCAN. The potential's search left paths untried or unsettled that might be lower. On the potential it also had a lower form that was too wide, deep or tangled to be followed. Its lowest form, or one on its route, disturbs atoms half a cell apart, and so feels its own image. A larger cell could change its energies by more than in our tests. From r²SCAN with 90 sites to r²SCAN with the 162 that are used, its effective formation energy goes from 0.77 to 0.55 eV and its barrier along [100] goes from 2.78 to 3.01 eV. That may come from the cell, or from a form or route that one search missed. We chose this cut among ideal ones. In r²SCAN the Si adatom on (021) forms for under 0.15 eV, so in equilibrium this face wouldn't stay as it was cut.", "r²SCAN": 3.56, "PBEsol": 3.76, "RPBE": 3.32}, {"member": "(130)", "note": "Its cell has 76 sites. In r²SCAN the Zr vacancy on (130) rests at 0 K as Si vacancy, Zr vacancy and Si adatom, which is 0.09 eV lower, and its barrier counts from there. From the route's own lowest form its barrier is 2.53 eV in r²SCAN. On the potential it also had a lower form that was too wide, deep or tangled to be followed. In r²SCAN the Si adatom on (130) forms for under 0.15 eV, so in equilibrium this face wouldn't stay as it was cut. In r²SCAN the Si vacancy on (130) forms for under 0.15 eV, so in equilibrium this face wouldn't stay as it was cut."}, {"member": "(130), reconstructed in a doubled cell", "note": "Its cell has 114 sites. Its face's top atoms have shifted, to a form that DFT puts under the ideal cut. In r²SCAN the Si adatom on (130) forms for under 0.15 eV, so in equilibrium this face wouldn't stay in this form.", "r²SCAN": 3.77, "PBEsol": 3.78, "RPBE": 3.49}]}]}